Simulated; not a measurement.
{"material": "amorphous In₂Ti₂O₇ on 4H-SiC", "family": "amorphous insulators on GaN and silicon carbide", "design": {"channel": "4H-SiC", "host": "Ti", "guest": "In", "share": 0.5, "nitrogen": 0}, "what": "one periodic stack of amorphous In₂Ti₂O₇ and 4H-SiC(0001), with two interfaces", "formula": "In18Ti18C120H24O75Si120", "method": "Quenched from the melt with the learned potential PET-MAD, and partly relaxed in r²SCAN with the channel's inner planes held. The barriers use this stack's line-up, HSE06 edges for the channel, and dielectric-dependent PBE0 edges for the vibrating glass. The channel is two mirrored halves, whose backs are capped with hydrogen and face each other across a gap.", "check_against_measurements": {"summary": "Barriers for holes were compared with 18 photoemission values from three groups, mostly of simple oxides on GaN. A change of insulator within one group's values was 0.63 eV off, against 1.03 eV for predicting no change, but among the metal oxides alone it was hardly better than predicting no change. Barriers for electrons failed the same check (1.6 eV off, no better than no change), and oxynitrides, the interface's own dipole and the other properties are unchecked.", "properties": {"barrier for holes": {"bar": "missed, with an error in a change of 0.63 eV, where 0.5 was allowed and predicting no change gives 1.03", "least_change_taken_as_resolved": "0.65 eV"}}, "failed": {"barrier for electrons": "an error in a change of 1.63 eV, against a bar of 0.50 and 1.60 for predicting no change"}}, "known_limit": "Against 12 measured cases on GaN and SiC, ten of this method's conduction edges were within about 0.8 eV, as often high as low. MgO's was about 3 eV too low, and that of an oxide of Al and Ti 1.5 eV too high. So a change in the barrier for electrons between insulators was no better than predicting none.", "caveats": ["By our own rule, a cell is partly crystallised if its cations' strongest Bragg peak is over half a perfect crystal's. Glassy ones have 0.15 to 0.4 of it, and some lie between.", "The hybrid's gaps of these glasses can miss those of real films by about 2 eV either way. Silica's is 9.9 eV against a measured 8.9 (Afanas'ev and Stesmans, 2000), and MgO's barriers on GaN are 2.3 eV for holes and 0.1 for electrons, against a measured 1.2 and 2.8 (Supardan and colleagues, 2019)."], "quench_ps": 14.1, "partly_crystallised": false, "strongest_bragg_peak_of_the_cations": 0.344, "barriers_ev": {"electrons": -0.893, "holes": 2.16}, "r2scan_gap_at_one_k_point_ev": 1.225, "largest_force_left_ev_angstrom": 0.349, "structure_from_learned_potential": {"lattice_angstrom": [[9.228, 5.328, 0.0], [-9.228, 5.328, 0.0], [0.0, 0.0, 43.937]], "sites_fractional": [["Si", 0.0038, 0.5098, 0.6248], ["Si", 0.1655, 0.8382, 0.6227], ["Si", 0.9969, 0.0057, 0.6226], ["Si", 0.165, 0.3354, 0.6242], ["Si", 0.3317, 0.67, 0.6244], ["Si", 0.3345, 0.17, 0.625], ["Si", 0.5008, 0.504, 0.625], ["Si", 0.6651, 0.8342, 0.6257], ["Si", 0.5007, 0.0021, 0.6237], ["Si", 0.6702, 0.3371, 0.6236], ["Si", 0.8305, 0.6694, 0.624], ["Si", 0.8342, 0.1686, 0.6248], ["C", 0.1685, 0.6727, 0.6087], ["C", 0.3343, 0.0038, 0.6094], ["C", 0.1675, 0.1701, 0.6094], ["C", 0.333, 0.5022, 0.6102], ["C", 0.4999, 0.8347, 0.6098], ["C", 0.5015, 0.3372, 0.6102], ["C", 0.665, 0.669, 0.6096], ["C", 0.8295, 0.0012, 0.609], ["C", 0.6681, 0.169, 0.6095], ["C", 0.8354, 0.5052, 0.6095], ["C", 0.9976, 0.8369, 0.6094], ["C", 0.9995, 0.3379, 0.6103], ["Si", 0.1671, 0.6676, 0.5664], ["Si", 0.3336, 0.0007, 0.5667], ["Si", 0.167, 0.1674, 0.5667], ["Si", 0.3333, 0.5003, 0.5671], ["Si", 0.5001, 0.8334, 0.567], ["Si", 0.5002, 0.3341, 0.5671], ["Si", 0.6662, 0.6671, 0.5669], ["Si", 0.832, 0.9999, 0.5666], ["Si", 0.6671, 0.1669, 0.5668], ["Si", 0.8338, 0.5009, 0.5668], ["Si", 0.9992, 0.8337, 0.5665], ["Si", 0.9996, 0.3341, 0.5671], ["C", 0.1667, 0.5, 0.5522], ["C", 0.3333, 0.8333, 0.5522], ["C", 0.1667, 1.0, 0.5522], ["C", 0.3333, 0.3333, 0.5522], ["C", 0.5, 0.6667, 0.5522], ["C", 0.5, 0.1667, 0.5522], ["C", 0.6667, 0.5, 0.5522], ["C", 0.8333, 0.8333, 0.5522], ["C", 0.6667, 1.0, 0.5522], ["C", 0.8333, 0.3333, 0.5522], ["C", 0.0, 0.6667, 0.5522], ["C", 0.0, 0.1667, 0.5522], ["Si", 0.1667, 0.5, 0.5091], ["Si", 0.3333, 0.8333, 0.5091], ["Si", 0.1667, 1.0, 0.5091], ["Si", 0.3333, 0.3333, 0.5091], ["Si", 0.5, 0.6667, 0.5091], ["Si", 0.5, 0.1667, 0.5091], ["Si", 0.6667, 0.5, 0.5091], ["Si", 0.8333, 0.8333, 0.5091], ["Si", 0.6667, 1.0, 0.5091], ["Si", 0.8333, 0.3333, 0.5091], ["Si", 0.0, 0.6667, 0.5091], ["Si", 0.0, 0.1667, 0.5091], ["C", 0.1667, 0.6667, 0.4947], ["C", 0.3333, 0.0, 0.4947], ["C", 0.1667, 0.1667, 0.4947], ["C", 0.3333, 0.5, 0.4947], ["C", 0.5, 0.8333, 0.4947], ["C", 0.5, 0.3333, 0.4947], ["C", 0.6667, 0.6667, 0.4947], ["C", 0.8333, 0.0, 0.4947], ["C", 0.6667, 0.1667, 0.4947], ["C", 0.8333, 0.5, 0.4947], ["C", 0.0, 0.8333, 0.4947], ["C", 0.0, 0.3333, 0.4947], ["Si", 0.1667, 0.6667, 0.4518], ["Si", 0.3333, 0.0, 0.4518], ["Si", 0.1667, 0.1667, 0.4518], ["Si", 0.3333, 0.5, 0.4518], ["Si", 0.5, 0.8333, 0.4518], ["Si", 0.5, 0.3333, 0.4518], ["Si", 0.6667, 0.6667, 0.4518], ["Si", 0.8333, 0.0, 0.4518], ["Si", 0.6667, 0.1667, 0.4518], ["Si", 0.8333, 0.5, 0.4518], ["Si", 0.0, 0.8333, 0.4518], ["Si", 0.0, 0.3333, 0.4518], ["C", 1.0, 0.5, 0.4376], ["C", 0.1667, 0.8333, 0.4376], ["C", 0.0, 0.0, 0.4376], ["C", 0.1667, 0.3333, 0.4376], ["C", 0.3333, 0.6667, 0.4376], ["C", 0.3333, 0.1667, 0.4376], ["C", 0.5, 0.5, 0.4376], ["C", 0.6667, 0.8333, 0.4376], ["C", 0.5, 1.0, 0.4376], ["C", 0.6667, 0.3333, 0.4376], ["C", 0.8333, 0.6667, 0.4376], ["C", 0.8333, 0.1667, 0.4376], ["Si", 1.0, 0.5, 0.3945], ["Si", 0.1667, 0.8333, 0.3945], ["Si", 0.0, 0.0, 0.3945], ["Si", 0.1667, 0.3333, 0.3945], ["Si", 0.3333, 0.6667, 0.3945], ["Si", 0.3333, 0.1667, 0.3945], ["Si", 0.5, 0.5, 0.3945], ["Si", 0.6667, 0.8333, 0.3945], ["Si", 0.5, 1.0, 0.3945], ["Si", 0.6667, 0.3333, 0.3945], ["Si", 0.8333, 0.6667, 0.3945], ["Si", 0.8333, 0.1667, 0.3945], ["C", 0.1667, 0.6667, 0.3801], ["C", 0.3333, 0.0, 0.3801], ["C", 0.1667, 0.1667, 0.3801], ["C", 0.3333, 0.5, 0.3801], ["C", 0.5, 0.8333, 0.3801], ["C", 0.5, 0.3333, 0.3801], ["C", 0.6667, 0.6667, 0.3801], ["C", 0.8333, 0.0, 0.3801], ["C", 0.6667, 0.1667, 0.3801], ["C", 0.8333, 0.5, 0.3801], ["C", 0.0, 0.8333, 0.3801], ["C", 0.0, 0.3333, 0.3801], ["H", 0.1667, 0.6667, 0.3558], ["H", 0.3333, 0.0, 0.3558], ["H", 0.1667, 0.1667, 0.3558], ["H", 0.3333, 0.5, 0.3558], ["H", 0.5, 0.8333, 0.3558], ["H", 0.5, 0.3333, 0.3558], ["H", 0.6667, 0.6667, 0.3558], ["H", 0.8333, 0.0, 0.3558], ["H", 0.6667, 0.1667, 0.3558], ["H", 0.8333, 0.5, 0.3558], ["H", 0.0, 0.8333, 0.3558], ["H", 0.0, 0.3333, 0.3558], ["Si", 0.9984, 0.503, 0.9986], ["Si", 0.1618, 0.8364, 0.9976], ["Si", 0.9985, 0.0046, 0.9994], ["Si", 0.1638, 0.3342, 0.0005], ["Si", 0.3346, 0.669, 1.0], ["Si", 0.3332, 0.1743, 0.0001], ["Si", 0.4994, 0.5022, 0.0006], ["Si", 0.6684, 0.8338, 0.0005], ["Si", 0.4967, 0.9958, 0.9976], ["Si", 0.6679, 0.3346, 0.9993], ["Si", 0.8296, 0.666, 0.9998], ["Si", 0.8312, 0.1696, 0.0012], ["C", 0.1659, 0.6704, 0.0129], ["C", 0.3316, 0.002, 0.0123], ["C", 0.165, 0.1686, 0.0151], ["C", 0.3317, 0.501, 0.0145], ["C", 0.5003, 0.8342, 0.0143], ["C", 0.5017, 0.3363, 0.0144], ["C", 0.6654, 0.6665, 0.0153], ["C", 0.8331, 0.003, 0.0147], ["C", 0.6614, 0.1644, 0.0138], ["C", 0.8334, 0.5015, 0.0143], ["C", 0.9971, 0.8354, 0.0135], ["C", 0.9986, 0.3372, 0.0147], ["Si", 0.1662, 0.6674, 0.0564], ["Si", 0.333, 0.0, 0.0562], ["Si", 0.1661, 0.1667, 0.0574], ["Si", 0.3331, 0.5002, 0.0572], ["Si", 0.5001, 0.8337, 0.057], ["Si", 0.5006, 0.3339, 0.0571], ["Si", 0.6665, 0.6665, 0.0575], ["Si", 0.8336, 0.0005, 0.0573], ["Si", 0.6651, 0.1658, 0.0568], ["Si", 0.8336, 0.5002, 0.057], ["Si", 0.9997, 0.8338, 0.0566], ["Si", 0.9999, 0.3344, 0.0573], ["C", 0.1667, 0.5, 0.0715], ["C", 0.3333, 0.8333, 0.0715], ["C", 0.1667, 1.0, 0.0715], ["C", 0.3333, 0.3333, 0.0715], ["C", 0.5, 0.6667, 0.0715], ["C", 0.5, 0.1667, 0.0715], ["C", 0.6667, 0.5, 0.0715], ["C", 0.8333, 0.8333, 0.0715], ["C", 0.6667, 1.0, 0.0715], ["C", 0.8333, 0.3333, 0.0715], ["C", 0.0, 0.6667, 0.0715], ["C", 0.0, 0.1667, 0.0715], ["Si", 0.1667, 0.5, 0.1146], ["Si", 0.3333, 0.8333, 0.1146], ["Si", 0.1667, 1.0, 0.1146], ["Si", 0.3333, 0.3333, 0.1146], ["Si", 0.5, 0.6667, 0.1146], ["Si", 0.5, 0.1667, 0.1146], ["Si", 0.6667, 0.5, 0.1146], ["Si", 0.8333, 0.8333, 0.1146], ["Si", 0.6667, 1.0, 0.1146], ["Si", 0.8333, 0.3333, 0.1146], ["Si", 0.0, 0.6667, 0.1146], ["Si", 0.0, 0.1667, 0.1146], ["C", 0.1667, 0.6667, 0.129], ["C", 0.3333, 0.0, 0.129], ["C", 0.1667, 0.1667, 0.129], ["C", 0.3333, 0.5, 0.129], ["C", 0.5, 0.8333, 0.129], ["C", 0.5, 0.3333, 0.129], ["C", 0.6667, 0.6667, 0.129], ["C", 0.8333, 0.0, 0.129], ["C", 0.6667, 0.1667, 0.129], ["C", 0.8333, 0.5, 0.129], ["C", 0.0, 0.8333, 0.129], ["C", 0.0, 0.3333, 0.129], ["Si", 0.1667, 0.6667, 0.1719], ["Si", 0.3333, 0.0, 0.1719], ["Si", 0.1667, 0.1667, 0.1719], ["Si", 0.3333, 0.5, 0.1719], ["Si", 0.5, 0.8333, 0.1719], ["Si", 0.5, 0.3333, 0.1719], ["Si", 0.6667, 0.6667, 0.1719], ["Si", 0.8333, 0.0, 0.1719], ["Si", 0.6667, 0.1667, 0.1719], ["Si", 0.8333, 0.5, 0.1719], ["Si", 0.0, 0.8333, 0.1719], ["Si", 0.0, 0.3333, 0.1719], ["C", 1.0, 0.5, 0.1861], ["C", 0.1667, 0.8333, 0.1861], ["C", 0.0, 0.0, 0.1861], ["C", 0.1667, 0.3333, 0.1861], ["C", 0.3333, 0.6667, 0.1861], ["C", 0.3333, 0.1667, 0.1861], ["C", 0.5, 0.5, 0.1861], ["C", 0.6667, 0.8333, 0.1861], ["C", 0.5, 1.0, 0.1861], ["C", 0.6667, 0.3333, 0.1861], ["C", 0.8333, 0.6667, 0.1861], ["C", 0.8333, 0.1667, 0.1861], ["Si", 1.0, 0.5, 0.2292], ["Si", 0.1667, 0.8333, 0.2292], ["Si", 0.0, 0.0, 0.2292], ["Si", 0.1667, 0.3333, 0.2292], ["Si", 0.3333, 0.6667, 0.2292], ["Si", 0.3333, 0.1667, 0.2292], ["Si", 0.5, 0.5, 0.2292], ["Si", 0.6667, 0.8333, 0.2292], ["Si", 0.5, 1.0, 0.2292], ["Si", 0.6667, 0.3333, 0.2292], ["Si", 0.8333, 0.6667, 0.2292], ["Si", 0.8333, 0.1667, 0.2292], ["C", 0.1667, 0.6667, 0.2436], ["C", 0.3333, 0.0, 0.2436], ["C", 0.1667, 0.1667, 0.2436], ["C", 0.3333, 0.5, 0.2436], ["C", 0.5, 0.8333, 0.2436], ["C", 0.5, 0.3333, 0.2436], ["C", 0.6667, 0.6667, 0.2436], ["C", 0.8333, 0.0, 0.2436], ["C", 0.6667, 0.1667, 0.2436], ["C", 0.8333, 0.5, 0.2436], ["C", 0.0, 0.8333, 0.2436], ["C", 0.0, 0.3333, 0.2436], ["H", 0.1667, 0.6667, 0.2679], ["H", 0.3333, 0.0, 0.2679], ["H", 0.1667, 0.1667, 0.2679], ["H", 0.3333, 0.5, 0.2679], ["H", 0.5, 0.8333, 0.2679], ["H", 0.5, 0.3333, 0.2679], ["H", 0.6667, 0.6667, 0.2679], ["H", 0.8333, 0.0, 0.2679], ["H", 0.6667, 0.1667, 0.2679], ["H", 0.8333, 0.5, 0.2679], ["H", 0.0, 0.8333, 0.2679], ["H", 0.0, 0.3333, 0.2679], ["O", 0.3185, 0.6647, 0.6614], ["Ti", 0.4217, 0.3813, 0.9283], ["O", 0.1466, 0.3195, 0.7191], ["Ti", 0.1718, 0.9478, 0.7963], ["O", 0.2074, 0.3249, 0.8294], ["In", 0.6511, 0.9824, 0.6913], ["O", 0.1198, 0.1761, 0.9132], ["O", 0.5057, 0.567, 0.7208], ["O", 0.8363, 0.1798, 0.9643], ["O", 0.8056, 0.0312, 0.9114], ["O", 0.2566, 0.156, 0.8632], ["O", 0.7089, 0.4885, 0.7151], ["Ti", 0.8904, 0.6698, 0.7493], ["O", 0.3035, 0.8677, 0.7079], ["O", 0.337, 0.172, 0.6615], ["O", 0.2315, 0.6902, 0.914], ["Ti", 0.1225, 0.1943, 0.8709], ["Ti", 0.0075, 0.1701, 0.6916], ["O", 0.8306, 0.4871, 0.9079], ["O", 0.3436, 0.9562, 0.771], ["O", 0.1491, 0.8435, 0.9602], ["O", 0.3293, 0.642, 0.85], ["O", 0.0041, 0.0238, 0.9623], ["O", 0.1068, 0.0757, 0.7087], ["O", 0.6428, 0.1788, 0.7788], ["Ti", 0.5209, 0.5136, 0.7632], ["O", 0.1921, 0.8614, 0.8317], ["O", 0.5553, 0.3731, 0.7828], ["In", 0.99, 0.697, 0.9233], ["O", 0.5617, 0.2486, 0.8553], ["O", 0.5041, 0.516, 0.6625], ["O", 0.5719, 0.8995, 0.7357], ["O", 0.3831, 0.1911, 0.7341], ["O", 0.1168, 0.0963, 0.7708], ["In", 0.7135, 0.7626, 0.8113], ["O", 0.8221, 0.677, 0.6611], ["O", 0.9766, 0.3227, 0.917], ["O", 0.1567, 0.3317, 0.9637], ["Ti", 0.6723, 0.6173, 0.695], ["O", 0.0461, 0.9748, 0.8209], ["In", 0.0543, 0.4457, 0.7481], ["Ti", 0.8117, 0.9917, 0.8716], ["O", 0.9883, 0.0149, 0.6595], ["O", 0.0388, 0.8091, 0.7701], ["O", 0.5829, 0.5163, 0.9102], ["O", 0.0225, 0.541, 0.661], ["Ti", 0.425, 0.8237, 0.9296], ["O", 0.4852, 0.9667, 0.9606], ["Ti", 0.2183, 0.2111, 0.7414], ["Ti", 0.1559, 0.6902, 0.6887], ["Ti", 0.5096, 0.1431, 0.8894], ["O", 0.3438, 0.1393, 0.8024], ["O", 0.6827, 0.336, 0.9627], ["Ti", 0.0268, 0.8496, 0.8559], ["O", 0.6157, 0.165, 0.7116], ["O", 0.3219, 0.3895, 0.7656], ["O", 0.3328, 0.1984, 0.9636], ["In", 0.3212, 0.5002, 0.6903], ["O", 0.7951, 0.9711, 0.7946], ["O", 0.558, 0.5181, 0.8452], ["O", 0.8098, 0.7681, 0.7164], ["O", 0.3156, 0.4431, 0.9049], ["In", 0.2428, 0.7619, 0.8681], ["O", 0.9962, 0.5059, 0.961], ["O", 0.1347, 0.8883, 0.8985], ["O", 0.9307, 0.164, 0.8514], ["O", 0.9445, 0.2678, 0.7774], ["O", 0.9774, 0.9834, 0.8741], ["In", 0.1931, 0.0383, 0.9327], ["O", 0.8275, 0.7656, 0.9111], ["In", 0.4009, 0.0785, 0.6934], ["O", 0.8403, 0.1599, 0.6619], ["O", 0.6601, 0.8331, 0.8542], ["In", 0.4174, 0.3079, 0.8324], ["In", 0.1766, 0.492, 0.9333], ["O", 0.0121, 0.6637, 0.8694], ["Ti", 0.6851, 0.6929, 0.9361], ["O", 0.1593, 0.3309, 0.6615], ["In", 0.2897, 0.5295, 0.8089], ["In", 0.9984, 0.8652, 0.6888], ["Ti", 0.9534, 0.1508, 0.9355], ["In", 0.7836, 0.5072, 0.8582], ["O", 0.4287, 0.9378, 0.8932], ["O", 0.5026, 0.6371, 0.7909], ["O", 0.7343, 0.6501, 0.7719], ["Ti", 0.7507, 0.3478, 0.6993], ["O", 0.6781, 0.2002, 0.908], ["O", 0.6853, 0.3424, 0.6602], ["O", 0.5013, 0.5068, 0.9634], ["O", 0.2219, 0.5984, 0.7166], ["O", 0.2134, 0.6121, 0.7768], ["O", 0.8535, 0.079, 0.7167], ["In", 0.0049, 0.1467, 0.8053], ["Ti", 0.4639, 0.1563, 0.7703], ["O", 0.1569, 0.8412, 0.6599], ["O", 0.6602, 0.8278, 0.6629], ["In", 0.3539, 0.7881, 0.7479], ["O", 0.5328, 0.7486, 0.9152], ["O", 0.3388, 0.6701, 0.9628], ["Ti", 0.8104, 0.3408, 0.9321], ["O", 0.0155, 0.6962, 0.712], ["O", 0.9141, 0.3633, 0.7108], ["O", 0.8454, 0.7222, 0.8408], ["O", 0.412, 0.2116, 0.9117], ["In", 0.7698, 0.3892, 0.7999], ["O", 0.6813, 0.8269, 0.9643], ["In", 0.4904, 0.6251, 0.8747], ["O", 0.8201, 0.6607, 0.9627], ["O", 0.5046, 0.0032, 0.6606], ["O", 0.8975, 0.5106, 0.7627], ["In", 0.7481, 0.0712, 0.7597]]}, "structure_after_r2scan": {"lattice_angstrom": [[9.228, 5.328, 0.0], [-9.228, 5.328, 0.0], [0.0, 0.0, 43.937]], "sites_fractional": [["Si", 0.0022, 0.5035, 0.6245], ["Si", 0.1656, 0.8346, 0.6227], ["Si", 0.9965, 0.0032, 0.6231], ["Si", 0.1644, 0.3305, 0.6246], ["Si", 0.3325, 0.6656, 0.6238], ["Si", 0.3346, 0.1661, 0.625], ["Si", 0.5023, 0.5001, 0.6243], ["Si", 0.6652, 0.8305, 0.6238], ["Si", 0.4994, 0.9974, 0.6223], ["Si", 0.6681, 0.3336, 0.6228], ["Si", 0.8305, 0.6647, 0.623], ["Si", 0.8313, 0.1666, 0.624], ["C", 0.1675, 0.6684, 0.6092], ["C", 0.333, 0.0001, 0.6093], ["C", 0.1672, 0.1666, 0.61], ["C", 0.333, 0.4979, 0.6106], ["C", 0.4991, 0.8307, 0.609], ["C", 0.5002, 0.3334, 0.6099], ["C", 0.6656, 0.6652, 0.609], ["C", 0.8305, 0.0003, 0.6091], ["C", 0.6661, 0.1661, 0.609], ["C", 0.8348, 0.5007, 0.6092], ["C", 0.9978, 0.8346, 0.6099], ["C", 0.9996, 0.334, 0.6104], ["Si", 0.1669, 0.667, 0.5664], ["Si", 0.3333, 0.0002, 0.5664], ["Si", 0.167, 0.1668, 0.5668], ["Si", 0.3333, 0.4993, 0.5669], ["Si", 0.4997, 0.8326, 0.5664], ["Si", 0.4999, 0.3333, 0.5668], ["Si", 0.6662, 0.6661, 0.5664], ["Si", 0.8325, 0.0002, 0.5665], ["Si", 0.6669, 0.1666, 0.5663], ["Si", 0.8338, 0.5001, 0.5664], ["Si", 0.9994, 0.8336, 0.5665], ["Si", 0.9998, 0.3334, 0.567], ["C", 0.1667, 0.5, 0.5522], ["C", 0.3333, 0.8333, 0.5522], ["C", 0.1667, 1.0, 0.5522], ["C", 0.3333, 0.3333, 0.5522], ["C", 0.5, 0.6667, 0.5522], ["C", 0.5, 0.1667, 0.5522], ["C", 0.6667, 0.5, 0.5522], ["C", 0.8333, 0.8333, 0.5522], ["C", 0.6667, 1.0, 0.5522], ["C", 0.8333, 0.3333, 0.5522], ["C", 0.0, 0.6667, 0.5522], ["C", 0.0, 0.1667, 0.5522], ["Si", 0.1667, 0.5, 0.5091], ["Si", 0.3333, 0.8333, 0.5091], ["Si", 0.1667, 1.0, 0.5091], ["Si", 0.3333, 0.3333, 0.5091], ["Si", 0.5, 0.6667, 0.5091], ["Si", 0.5, 0.1667, 0.5091], ["Si", 0.6667, 0.5, 0.5091], ["Si", 0.8333, 0.8333, 0.5091], ["Si", 0.6667, 1.0, 0.5091], ["Si", 0.8333, 0.3333, 0.5091], ["Si", 0.0, 0.6667, 0.5091], ["Si", 0.0, 0.1667, 0.5091], ["C", 0.1667, 0.6667, 0.4947], ["C", 0.3333, 0.0, 0.4947], ["C", 0.1667, 0.1667, 0.4947], ["C", 0.3333, 0.5, 0.4947], ["C", 0.5, 0.8333, 0.4947], ["C", 0.5, 0.3333, 0.4947], ["C", 0.6667, 0.6667, 0.4947], ["C", 0.8333, 0.0, 0.4947], ["C", 0.6667, 0.1667, 0.4947], ["C", 0.8333, 0.5, 0.4947], ["C", 0.0, 0.8333, 0.4947], ["C", 0.0, 0.3333, 0.4947], ["Si", 0.1667, 0.6667, 0.4518], ["Si", 0.3333, 0.0, 0.4518], ["Si", 0.1667, 0.1667, 0.4518], ["Si", 0.3333, 0.5, 0.4518], ["Si", 0.5, 0.8333, 0.4518], ["Si", 0.5, 0.3333, 0.4518], ["Si", 0.6667, 0.6667, 0.4518], ["Si", 0.8333, 0.0, 0.4518], ["Si", 0.6667, 0.1667, 0.4518], ["Si", 0.8333, 0.5, 0.4518], ["Si", 0.0, 0.8333, 0.4518], ["Si", 0.0, 0.3333, 0.4518], ["C", 1.0, 0.5, 0.4376], ["C", 0.1667, 0.8333, 0.4376], ["C", 0.0, 0.0, 0.4376], ["C", 0.1667, 0.3333, 0.4376], ["C", 0.3333, 0.6667, 0.4376], ["C", 0.3333, 0.1667, 0.4376], ["C", 0.5, 0.5, 0.4376], ["C", 0.6667, 0.8333, 0.4376], ["C", 0.5, 1.0, 0.4376], ["C", 0.6667, 0.3333, 0.4376], ["C", 0.8333, 0.6667, 0.4376], ["C", 0.8333, 0.1667, 0.4376], ["Si", 1.0, 0.5, 0.3945], ["Si", 0.1667, 0.8333, 0.3945], ["Si", 0.0, 0.0, 0.3945], ["Si", 0.1667, 0.3333, 0.3945], ["Si", 0.3333, 0.6667, 0.3945], ["Si", 0.3333, 0.1667, 0.3945], ["Si", 0.5, 0.5, 0.3945], ["Si", 0.6667, 0.8333, 0.3945], ["Si", 0.5, 1.0, 0.3945], ["Si", 0.6667, 0.3333, 0.3945], ["Si", 0.8333, 0.6667, 0.3945], ["Si", 0.8333, 0.1667, 0.3945], ["C", 0.1667, 0.6667, 0.3801], ["C", 0.3333, 0.0, 0.3801], ["C", 0.1667, 0.1667, 0.3801], ["C", 0.3333, 0.5, 0.3801], ["C", 0.5, 0.8333, 0.3801], ["C", 0.5, 0.3333, 0.3801], ["C", 0.6667, 0.6667, 0.3801], ["C", 0.8333, 0.0, 0.3801], ["C", 0.6667, 0.1667, 0.3801], ["C", 0.8333, 0.5, 0.3801], ["C", 0.0, 0.8333, 0.3801], ["C", 0.0, 0.3333, 0.3801], ["H", 0.1667, 0.6667, 0.3558], ["H", 0.3333, 0.0, 0.3558], ["H", 0.1667, 0.1667, 0.3558], ["H", 0.3333, 0.5, 0.3558], ["H", 0.5, 0.8333, 0.3558], ["H", 0.5, 0.3333, 0.3558], ["H", 0.6667, 0.6667, 0.3558], ["H", 0.8333, 0.0, 0.3558], ["H", 0.6667, 0.1667, 0.3558], ["H", 0.8333, 0.5, 0.3558], ["H", 0.0, 0.8333, 0.3558], ["H", 0.0, 0.3333, 0.3558], ["Si", 0.0005, 0.501, 0.9996], ["Si", 0.1654, 0.8345, 0.9992], ["Si", 0.0003, 0.002, 0.9997], ["Si", 0.1639, 0.3299, 0.001], ["Si", 0.3351, 0.6661, 0.0008], ["Si", 0.3339, 0.1711, 0.0002], ["Si", 0.5004, 0.4997, 0.001], ["Si", 0.6683, 0.8313, 0.0007], ["Si", 0.4978, 0.9932, 0.9982], ["Si", 0.6684, 0.3319, 0.9998], ["Si", 0.8324, 0.6658, 0.9995], ["Si", 0.8322, 0.167, 0.0012], ["C", 0.1674, 0.668, 0.0136], ["C", 0.3339, 0.0011, 0.0127], ["C", 0.1661, 0.1655, 0.0151], ["C", 0.3323, 0.498, 0.0144], ["C", 0.5012, 0.8319, 0.0145], ["C", 0.5023, 0.3339, 0.0142], ["C", 0.6671, 0.6649, 0.0149], ["C", 0.8337, 0.0005, 0.0143], ["C", 0.6629, 0.1624, 0.0137], ["C", 0.8343, 0.5005, 0.0139], ["C", 0.9988, 0.8335, 0.0136], ["C", 0.9992, 0.3345, 0.0147], ["Si", 0.1664, 0.6668, 0.0569], ["Si", 0.3336, 0.0002, 0.0566], ["Si", 0.1663, 0.1661, 0.0575], ["Si", 0.333, 0.4995, 0.0574], ["Si", 0.5003, 0.8334, 0.0573], ["Si", 0.5006, 0.3333, 0.0572], ["Si", 0.6669, 0.6661, 0.0575], ["Si", 0.8335, 0.0001, 0.0572], ["Si", 0.6653, 0.1653, 0.057], ["Si", 0.8336, 0.5003, 0.057], ["Si", 0.9996, 0.8334, 0.0569], ["Si", 0.9998, 0.3338, 0.0574], ["C", 0.1667, 0.5, 0.0715], ["C", 0.3333, 0.8333, 0.0715], ["C", 0.1667, 1.0, 0.0715], ["C", 0.3333, 0.3333, 0.0715], ["C", 0.5, 0.6667, 0.0715], ["C", 0.5, 0.1667, 0.0715], ["C", 0.6667, 0.5, 0.0715], ["C", 0.8333, 0.8333, 0.0715], ["C", 0.6667, 1.0, 0.0715], ["C", 0.8333, 0.3333, 0.0715], ["C", 0.0, 0.6667, 0.0715], ["C", 0.0, 0.1667, 0.0715], ["Si", 0.1667, 0.5, 0.1146], ["Si", 0.3333, 0.8333, 0.1146], ["Si", 0.1667, 1.0, 0.1146], ["Si", 0.3333, 0.3333, 0.1146], ["Si", 0.5, 0.6667, 0.1146], ["Si", 0.5, 0.1667, 0.1146], ["Si", 0.6667, 0.5, 0.1146], ["Si", 0.8333, 0.8333, 0.1146], ["Si", 0.6667, 1.0, 0.1146], ["Si", 0.8333, 0.3333, 0.1146], ["Si", 0.0, 0.6667, 0.1146], ["Si", 0.0, 0.1667, 0.1146], ["C", 0.1667, 0.6667, 0.129], ["C", 0.3333, 0.0, 0.129], ["C", 0.1667, 0.1667, 0.129], ["C", 0.3333, 0.5, 0.129], ["C", 0.5, 0.8333, 0.129], ["C", 0.5, 0.3333, 0.129], ["C", 0.6667, 0.6667, 0.129], ["C", 0.8333, 0.0, 0.129], ["C", 0.6667, 0.1667, 0.129], ["C", 0.8333, 0.5, 0.129], ["C", 0.0, 0.8333, 0.129], ["C", 0.0, 0.3333, 0.129], ["Si", 0.1667, 0.6667, 0.1719], ["Si", 0.3333, 0.0, 0.1719], ["Si", 0.1667, 0.1667, 0.1719], ["Si", 0.3333, 0.5, 0.1719], ["Si", 0.5, 0.8333, 0.1719], ["Si", 0.5, 0.3333, 0.1719], ["Si", 0.6667, 0.6667, 0.1719], ["Si", 0.8333, 0.0, 0.1719], ["Si", 0.6667, 0.1667, 0.1719], ["Si", 0.8333, 0.5, 0.1719], ["Si", 0.0, 0.8333, 0.1719], ["Si", 0.0, 0.3333, 0.1719], ["C", 1.0, 0.5, 0.1861], ["C", 0.1667, 0.8333, 0.1861], ["C", 0.0, 0.0, 0.1861], ["C", 0.1667, 0.3333, 0.1861], ["C", 0.3333, 0.6667, 0.1861], ["C", 0.3333, 0.1667, 0.1861], ["C", 0.5, 0.5, 0.1861], ["C", 0.6667, 0.8333, 0.1861], ["C", 0.5, 1.0, 0.1861], ["C", 0.6667, 0.3333, 0.1861], ["C", 0.8333, 0.6667, 0.1861], ["C", 0.8333, 0.1667, 0.1861], ["Si", 1.0, 0.5, 0.2292], ["Si", 0.1667, 0.8333, 0.2292], ["Si", 0.0, 0.0, 0.2292], ["Si", 0.1667, 0.3333, 0.2292], ["Si", 0.3333, 0.6667, 0.2292], ["Si", 0.3333, 0.1667, 0.2292], ["Si", 0.5, 0.5, 0.2292], ["Si", 0.6667, 0.8333, 0.2292], ["Si", 0.5, 1.0, 0.2292], ["Si", 0.6667, 0.3333, 0.2292], ["Si", 0.8333, 0.6667, 0.2292], ["Si", 0.8333, 0.1667, 0.2292], ["C", 0.1667, 0.6667, 0.2436], ["C", 0.3333, 0.0, 0.2436], ["C", 0.1667, 0.1667, 0.2436], ["C", 0.3333, 0.5, 0.2436], ["C", 0.5, 0.8333, 0.2436], ["C", 0.5, 0.3333, 0.2436], ["C", 0.6667, 0.6667, 0.2436], ["C", 0.8333, 0.0, 0.2436], ["C", 0.6667, 0.1667, 0.2436], ["C", 0.8333, 0.5, 0.2436], ["C", 0.0, 0.8333, 0.2436], ["C", 0.0, 0.3333, 0.2436], ["H", 0.1667, 0.6667, 0.2679], ["H", 0.3333, 0.0, 0.2679], ["H", 0.1667, 0.1667, 0.2679], ["H", 0.3333, 0.5, 0.2679], ["H", 0.5, 0.8333, 0.2679], ["H", 0.5, 0.3333, 0.2679], ["H", 0.6667, 0.6667, 0.2679], ["H", 0.8333, 0.0, 0.2679], ["H", 0.6667, 0.1667, 0.2679], ["H", 0.8333, 0.5, 0.2679], ["H", 0.0, 0.8333, 0.2679], ["H", 0.0, 0.3333, 0.2679], ["O", 0.3194, 0.6537, 0.6611], ["Ti", 0.4264, 0.3627, 0.9307], ["O", 0.1665, 0.2987, 0.7223], ["Ti", 0.1515, 0.9107, 0.7969], ["O", 0.1917, 0.2782, 0.8296], ["In", 0.6372, 0.9532, 0.6891], ["O", 0.1208, 0.1596, 0.9109], ["O", 0.5145, 0.5007, 0.7213], ["O", 0.8371, 0.1764, 0.9639], ["O", 0.8126, 0.023, 0.912], ["O", 0.2649, 0.1165, 0.862], ["O", 0.7482, 0.4494, 0.7137], ["Ti", 0.9001, 0.6384, 0.7463], ["O", 0.3163, 0.849, 0.707], ["O", 0.3385, 0.1654, 0.6619], ["O", 0.2347, 0.6762, 0.9145], ["Ti", 0.1181, 0.1451, 0.8686], ["Ti", 0.0079, 0.1629, 0.6932], ["O", 0.838, 0.4782, 0.9112], ["O", 0.3285, 0.9011, 0.772], ["O", 0.1598, 0.838, 0.9617], ["O", 0.329, 0.6095, 0.8489], ["O", 0.0054, 0.0157, 0.9621], ["O", 0.1049, 0.0536, 0.7104], ["O", 0.6238, 0.0988, 0.7755], ["Ti", 0.5373, 0.4716, 0.7639], ["O", 0.1896, 0.833, 0.8321], ["O", 0.5771, 0.3237, 0.7839], ["In", 0.0179, 0.6714, 0.9283], ["O", 0.5883, 0.2535, 0.8571], ["O", 0.5103, 0.5039, 0.6624], ["O", 0.5629, 0.8451, 0.7319], ["O", 0.3792, 0.1447, 0.7353], ["O", 0.1081, 0.0676, 0.7735], ["In", 0.7325, 0.7264, 0.8117], ["O", 0.8242, 0.6633, 0.6605], ["O", 0.981, 0.3153, 0.9176], ["O", 0.1542, 0.3184, 0.964], ["Ti", 0.681, 0.5558, 0.6939], ["O", 0.0002, 0.8938, 0.8187], ["In", 0.0727, 0.4134, 0.7473], ["Ti", 0.8105, 0.9285, 0.8771], ["O", 0.9856, 0.0112, 0.6605], ["O", 0.0418, 0.7829, 0.767], ["O", 0.5937, 0.5, 0.911], ["O", 0.0133, 0.5204, 0.6616], ["Ti", 0.4271, 0.8143, 0.9314], ["O", 0.4863, 0.9614, 0.9608], ["Ti", 0.2191, 0.1747, 0.7433], ["Ti", 0.1667, 0.6799, 0.6868], ["Ti", 0.5123, 0.1255, 0.8898], ["O", 0.3375, 0.0959, 0.8018], ["O", 0.6818, 0.3304, 0.963], ["Ti", 0.0224, 0.7908, 0.8573], ["O", 0.6319, 0.1456, 0.7084], ["O", 0.3404, 0.3458, 0.7706], ["O", 0.3328, 0.1908, 0.9631], ["In", 0.3335, 0.4836, 0.6896], ["O", 0.7885, 0.926, 0.7929], ["O", 0.5276, 0.4735, 0.8479], ["O", 0.8022, 0.7155, 0.7161], ["O", 0.3284, 0.4317, 0.9086], ["In", 0.2564, 0.7386, 0.867], ["O", 0.0006, 0.5015, 0.9615], ["O", 0.1212, 0.8548, 0.9015], ["O", 0.9214, 0.1056, 0.8529], ["O", 0.9246, 0.2336, 0.778], ["O", 0.9892, 0.9435, 0.8729], ["In", 0.1872, 0.0203, 0.9331], ["O", 0.7931, 0.7652, 0.9057], ["In", 0.3995, 0.0602, 0.6916], ["O", 0.8278, 0.1667, 0.6618], ["O", 0.6616, 0.7942, 0.8536], ["In", 0.4155, 0.267, 0.8311], ["In", 0.1854, 0.4794, 0.9338], ["O", 0.0304, 0.6323, 0.8698], ["Ti", 0.6849, 0.687, 0.9374], ["O", 0.1587, 0.321, 0.6625], ["In", 0.307, 0.4885, 0.8093], ["In", 0.9889, 0.8482, 0.6881], ["Ti", 0.9597, 0.1445, 0.9352], ["In", 0.7129, 0.4778, 0.8731], ["O", 0.4285, 0.9221, 0.8927], ["O", 0.5204, 0.598, 0.7911], ["O", 0.7442, 0.6039, 0.7718], ["Ti", 0.7808, 0.3069, 0.6919], ["O", 0.6746, 0.1846, 0.9103], ["O", 0.6794, 0.3385, 0.6599], ["O", 0.5054, 0.5024, 0.9634], ["O", 0.225, 0.5741, 0.7148], ["O", 0.2314, 0.5682, 0.7762], ["O", 0.8447, 0.0327, 0.7136], ["In", 0.9841, 0.1066, 0.8071], ["Ti", 0.4478, 0.0926, 0.7703], ["O", 0.1584, 0.8327, 0.6604], ["O", 0.6617, 0.8192, 0.6604], ["In", 0.3513, 0.7486, 0.7468], ["O", 0.5276, 0.7344, 0.9155], ["O", 0.3397, 0.6633, 0.9635], ["Ti", 0.8105, 0.3234, 0.9346], ["O", 0.0275, 0.6836, 0.7107], ["O", 0.9397, 0.3093, 0.7092], ["O", 0.8285, 0.6504, 0.8439], ["O", 0.4175, 0.1972, 0.9115], ["In", 0.7712, 0.314, 0.7828], ["O", 0.677, 0.8209, 0.964], ["In", 0.4851, 0.6041, 0.8762], ["O", 0.8277, 0.6664, 0.9615], ["O", 0.5002, 0.9907, 0.6592], ["O", 0.9282, 0.4888, 0.7615], ["In", 0.7396, 0.0029, 0.756]]}, "definitions": "The barrier for holes is the channel's valence edge less the insulator's, and that for electrons is the insulator's conduction edge less the channel's. By our own rule, the glass's valence edge passes over one filled level for every 20 anions, which in oxides usually puts it 0.2 to 0.7 eV under the highest, and with nitrogen can put it further. Its conduction edge passes over up to as many empty levels that are spread over fewer than ten atoms.", "run_times": ["r²SCAN and HSE06 on the channel's crystal (8 atoms): 8 s on 16 vCPUs (Intel Xeon).", "melt, quench and vibrations of the glass with PET-MAD, 6 runs (110 atoms): 2,303 to 4,123 s each on 4 vCPUs (AMD EPYC).", "r²SCAN relaxation of the glass in the DFT code, 6 runs (110 atoms): 194 to 642 s each on 16 vCPUs (AMD EPYC).", "levels of the glass in the DFT code, once with HSE06 and twice with dielectric-dependent PBE0, 6 runs (110 atoms): 297 to 494 s each on 16 vCPUs (AMD EPYC).", "melt and quench of the insulator on the channel with PET-MAD, 10 runs (279 atoms): 996 to 2,407 s each on 16 vCPUs (AMD EPYC, Intel Xeon).", "r²SCAN relaxation of the stack in the DFT code, 10 runs (375 atoms): 235 to 937 s each on 16 vCPUs (Intel Xeon)."]}